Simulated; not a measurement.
{"formula": "Y4Sb3Te", "space_group": "Pmmm", "property": "optical response and colour of a metal", "method": {"name": "r²SCAN+rVV10", "program": "dft", "known_error": "In our tests on 21 metals, its reflectance near 633 nm missed the measured one by 4 percentage points in the median, but by 19 to 28 in copper, TiN and AuAl₂, and in an earlier test by 38 in VN."}, "notes": ["The spectrum is that of independent particles, without local fields or spin–orbit coupling. The free electrons' damping isn't calculated, but taken as 0.1 eV. The transitions between bands are smeared by 0.1 eV, and their lifetimes, which would smooth peaks and dips, are left out.", "A reflectance is a flat surface's at normal incidence, and the colour is that of its mirror reflection in daylight. They and ε are means over polarisations. The film is free-standing and has that mean ε, and the sunlight is AM1.5G. The sphere is far smaller than the wavelength, and a value for a range is a mean over photon energy.", "The lowest plasmon is taken as the first energy at which ε₁ rises through zero with an ε₂ under 2, or under 5 if that zero is sharp. The strongest peak of energy loss can lie far higher."], "structure": {"cell": {"a": 4.365, "b": 6.171, "c": 8.731}, "sites": [["Y", "1a", 0, 0, 0], ["Y", "1c", 0, 0, 0.5], ["Y", "2t", 0.5, 0.5, 0.2419], ["Sb", "1e", 0, 0.5, 0], ["Sb", "2s", 0.5, 0, 0.2518], ["Te", "1g", 0, 0.5, 0.5]], "relaxed_in": "r²SCAN+rVV10", "starting_structure": "a calculated one from the Alexandria database"}, "values": {"unscreened_plasma_energy_of_free_electrons_eV": 3.55, "polarisation_of_plasmon_and_onset": "none, as they are those of the mean ε", "lowest_plasmon_eV": 0.94, "interband_onset_eV": null, "width_of_clear_window_above_plasmon_eV": 0.0, "reflectance_percent": {"450 nm": 37, "550 nm": 37, "633 nm": 34, "650 nm": 33}, "permittivity_at_633_nm": {"ε1": 9.8, "ε2": 7.8}, "interband_ε2": {"0.5 eV": 2.3, "0.75 eV": 0.87, "1 eV": 1.7, "1.25 eV": 4.3, "1.5 eV": 6.4, "2 eV": 7.9, "3 eV": 10, "5 eV": 10}, "colour_CIELAB": {"L*": 67, "a*": -3, "b*": -1, "C*": 3}, "sunlight_absorbed_by_an_opaque_piece_percent": 63, "daylight_through_a_10_nm_film_percent": 39, "width_of_hyperbolic_range_eV": 0.0, "absorption_of_a_small_sphere_in_water_um2_per_um3": {"400 to 700 nm": 11, "700 to 1350 nm": 6.1}, "mean_interband_ε2_from_800_to_2500_nm": 2.9}, "ground_state": {"method": "r²SCAN+rVV10", "program": "dft", "energy_above_hull_meV_per_atom": 2, "magnetic_order": "none"}, "notes_on_the_results": {"notes": ["The free electrons' plasma energy is 3.55 eV (3.6 along a, 3.6 along b and 3.5 along c). With the transitions between bands, the lowest plasmon lies at 0.94 eV, where the mean ε₁ rises through zero and ε₂, with the free electrons' part, is 2.7. With such a loss a zero counts only if its width is under a fifth of its energy, and this one's width is 0.14 eV, which depends on the assumed damping. By axis, the lowest plasmons are: 0.94 eV along a, none under 8 eV (a zero at 0.95 eV is too damped) along b and 0.94 eV along c.", "Up to 8 eV, the mean ε₂ of the transitions between bands has local peaks of 11 at 2.5 eV and 7.5 at 6.9 eV. It is already over 1 at 0.3 eV, the lowest energy that is looked at, so no onset is given. But it falls under 1 higher up. Counting only energies below 5 eV, it stays there longest from 0.70 eV, and that stretch ends at 0.90 eV. It is over 1 at the plasmon, so no clear window, in which it would stay under 1, opens there.", "Between 0.5 and 5 eV, a small sphere of it in water absorbs with its most prominent peak at 0.86 eV, where its cross-section for each volume is 33 μm² per μm³ and ε is −3.5 + 2.6i. By 5 eV that cross-section has risen further, to 47. The sphere's plasmon needs ε₁ near −3.5 and a small ε₂."]}, "run_times": {"this_property": ["r²SCAN+rVV10 single point with independent-particle optics (8 atoms, 240 k-points, 84 empty bands): 77 min on 4 vCPUs (AMD EPYC)."]}}